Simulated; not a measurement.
{"formula": "La6Sn2Ge", "space_group": "Amm2", "property": "orbital make-up of the electronic states", "method": {"name": "r²SCAN, with Löwdin's projections of the states", "program": "our DFT code", "known_error": "In our tests on 61 crystals, our DFT code and VASP agreed within 0.05 eV on a centre and 1 point on a share nine times in ten, but another choice of orbitals often changes a share by 10 to 60% of itself, and typically moves a centre by 0.1 eV, or by 0.3 for an early metal's d and 0.7 for a metal's p."}, "notes": ["Our DFT code projects the states on free atoms' orbitals, made orthogonal by Löwdin's method, and our own script averages over energy, so counts and shares are approximate.", "A shell's centre is the mean energy of the middle 80% of its filled states, over all its element's atoms, and its marks are the means around their 10% and 90% points. Its count includes its share of the bonds, so a formally empty shell has one too.", "Energies are from the Fermi level, and states are counted down to −12 eV, or −17 for La 5d, Sn 5s, Sn 5p, Ge 4s and Ge 4p. A shell may have gaps between its marks, so its centre is a mean and needn't be a level. Weight in a distant band can pull a mark far out, and the centre too.", "Densities of states are of both spins, and are converged to about 5%, except beside narrow peaks and in dips. Those at the Fermi level are averaged over about 0.1 eV, so beside a steep edge they take in its tail.", "The rest of the states lies in shells that aren't named, such as most elements' outer s, or in no orbital, as between the atoms. Most metals' empty p shells aren't projected on, so their neighbours' counts and shares take in part of that weight.", "The d shell of La is wide enough to take in part of the neighbours' states, so its weight in the filled states and at the Fermi level can be too high.", "The f shell of La is empty in the free atom, so its count is mixed in from other states, and its weight in the filled states and at the Fermi level depends much on the projection.", "These states are calculated without spin–orbit coupling, which would split Sn 5p."], "caution": "The crystal's structure or ground state is in some doubt; see the notes after the results.", "structure": {"cell": {"a": 4.533, "b": 14.74, "c": 8.73}, "sites": [["La", "2a", 0, 0, 0], ["La", "2b", 0.5, 0, 0.2628], ["La", "4d", 0, 0.1059, 0.5809], ["La", "4e", 0.5, 0.2012, 0.9235], ["Sn", "4d", 0, 0.1822, 0.2148], ["Ge", "2b", 0.5, 0, 0.7585]], "relaxed_in": "r²SCAN", "starting_structure": "a calculated one from the Alexandria database"}, "values": {"filled_shells": {"La 5d": {"electrons_per_atom": 2.2, "centre_eV": -1.33, "lower_mark_eV": -4.6, "upper_mark_eV": -0.2}, "La 4f": {"electrons_per_atom": 0.1, "centre_eV": -0.99, "lower_mark_eV": -3.0, "upper_mark_eV": -0.1}, "Sn 5s": {"electrons_per_atom": 1.3, "centre_eV": -6.91, "lower_mark_eV": -7.2, "upper_mark_eV": -6.4}, "Sn 5p": {"electrons_per_atom": 2.9, "centre_eV": -1.6, "lower_mark_eV": -2.6, "upper_mark_eV": -0.8}, "Ge 4s": {"electrons_per_atom": 1.3, "centre_eV": -7.96, "lower_mark_eV": -8.1, "upper_mark_eV": -7.7}, "Ge 4p": {"electrons_per_atom": 2.9, "centre_eV": -1.87, "lower_mark_eV": -2.6, "upper_mark_eV": -1.0}}, "states_at_the_fermi_level_per_eV_per_atom": 0.71, "mean_states_per_eV_per_atom_in_ranges_from_the_fermi_level": {"−1.5 to 0 eV": 0.94, "−0.3 to 0 eV": 0.93, "0 to 0.3 eV": 0.76, "0 to 1.5 eV": 1.1}, "shares_at_the_fermi_level_percent": {"La 5d": 75, "La 4f": 8, "Sn 5p": 7, "Ge 4p": 3, "the rest": 7}, "states_at_the_fermi_level_per_eV_per_atom_of_its_element": {"La 5d": 0.79, "La 4f": 0.084, "Sn 5s": 0.007, "Sn 5p": 0.21, "Ge 4s": 0.019, "Ge 4p": 0.21}}, "ground_state": {"method": "r²SCAN", "program": "our DFT code", "energy_above_hull_meV_per_atom": 44, "magnetic_order": "ferromagnetic", "kind_of_order_is_decided_in_this_method": false}, "notes_on_the_results": {"notes": ["Within 1.5 eV of the Fermi level the density of states, per eV and atom and averaged over about 0.1 eV, is highest (2.07) at the upper end of that range. Within 1.5 eV of the Fermi level it is lowest (0.31) at −0.80 eV.", "The remaining notes are on the crystal's structure and ground state.", "Started from a learned potential's guess instead, DFT relaxes the crystal into another form, with space group P-62m and 33.58 Å³ per atom, which is 44 meV per atom lower.", "The crystal lies 44 meV per atom above another structure of this formula, one from Alexandria in space group P-62m.", "DFT often gives a metal weak moments that the real one lacks, so this one's may not be real."]}, "run_times": {"this_property": ["Our DFT code, r²SCAN single point with density of states (9 atoms, 200 k-points, 1,215-point k-mesh for the density of states, spin-polarised): 4.1 min on 16 vCPUs (AMD EPYC)."]}}